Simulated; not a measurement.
{"formula": "Hg3Se2Br2", "space_group": "C2/m", "property": "relaxed structure and ground state", "method": {"name": "rev-vdW-DF2", "program": "VASP 6.6.1", "in_general": "The crystal is relaxed with density functional theory in VASP, a plane-wave PAW code, using rev-vdW-DF2, a nonlocal van der Waals functional, with spin. DFT starts from a learned potential's guess (PET-MAD or PET-OMat) where that lies near the starting structure, and from the starting structure too where the guess goes far. A few collinear magnetic orders are tried wherever a moment survives, and the relaxation keeps the starting symmetry unless such an order lowers it. All this is at 0 K, for perfectly ordered crystals, without zero-point energy, spin–orbit coupling or a Hubbard U. VASP gives the energies, forces and stresses, and our own optimiser moves the atoms and the cell, with the stress corrected for the finite cutoff."}, "values": {"volume_Å3_per_atom": 29.43, "density_g_per_cm3": 7.41, "formation_energy_eV_per_atom": -0.329, "band_gap_eV": 1.15, "least_direct_gap_eV": 1.24, "magnetic_order": "none"}, "structure": {"cell": {"a": 17.608, "b": 9.359, "c": 10.002, "beta": 90.62}, "sites": [["Hg", "4e", 0.25, 0.25, 0], ["Hg", "4g", 0, 0.2379, 0], ["Hg", "4i", 0.2261, 0, 0.2866], ["Hg", "4i", 0.471, 0, 0.7262], ["Hg", "8j", 0.1228, 0.2231, 0.7019], ["Se", "8j", 0.0211, 0.23, 0.2532], ["Se", "8j", 0.2331, 0.2702, 0.2538], ["Br", "4i", 0.1139, 0, 0.502], ["Br", "4i", 0.1275, 0, 0.9766], ["Br", "4i", 0.375, 0, 0.4725], ["Br", "4i", 0.3769, 0, 0.0249]], "relaxed_in": "rev-vdW-DF2", "starting_structure": "a measured one from the Crystallography Open Database", "before_relaxation": {"space_group": "C2/m", "cell": {"a": 17.529, "b": 9.408, "c": 9.775, "beta": 90.49}, "sites": [["Hg", "4e", 0.25, 0.25, 0], ["Hg", "4g", 0, 0.2354, 0], ["Hg", "4i", 0.227, 0, 0.2855], ["Hg", "4i", 0.4751, 0, 0.7295], ["Hg", "8j", 0.124, 0.2236, 0.7012], ["Se", "8j", 0.0182, 0.2355, 0.2549], ["Se", "8j", 0.2347, 0.264, 0.254], ["Br", "4i", 0.1176, 0, 0.51], ["Br", "4i", 0.1259, 0, 0.9776], ["Br", "4i", 0.3757, 0, 0.4783], ["Br", "4i", 0.3769, 0, 0.025]]}}, "measured": ["Measured at an unlisted temperature: a = 17.529 Å, b = 9.408 Å, c = 9.775 Å and β = 90.49° (Journal of Alloys and Compounds 365, 121, 2004; COD 1532891). The relaxed volume is 2.2% larger. In the measured cell, the relaxed fractional coordinates put every atom within 0.11 Å of its measured place."], "notes_on_the_results": {"notes": ["Relaxed Hg₃Se₂Br₂: space group C2/m, 28 atoms in the primitive cell, 29.43 Å³ per atom, 7.41 g/cm³", "Neighbours: Hg1 and Hg2 have 2 Se at 2.56 to 2.57 Å (177 to 180° apart) and 4 Br at 3.17 to 3.29 Å. Hg3 and Hg5 have 2 Se at 2.55 to 2.58 Å (160 to 164° apart), 4 Br at 2.89 to 3.77 Å and 4 Hg at 3.70 to 3.73 Å. Hg4 has 2 Se at 2.54 Å (169° apart) and 4 Br at 3.03 to 3.64 Å. Se1 and Se2 have 3 Hg at 2.54 to 2.58 Å. Br1 has 3 Hg (2 at 2.89 and 1 at 2.94 Å). Br2 has 7 Hg at 3.17 to 3.54 Å. Br3 has 5 Hg at 3.03 to 3.38 Å. Br4 has 9 Hg at 3.24 to 3.77 Å.", "Formation energy: −0.329 eV per atom, from β-Hg (space group I4/mmm; rev-vdW-DF2 puts this form 18 meV per atom lower than α-Hg), trigonal Se (space group P3_121) and solid Br₂ (space group Cmce).", "Magnetism: no moments survive from a start with parallel spins.", "Band gap (rev-vdW-DF2): 1.15 eV, indirect, from the zone-boundary point k = (1, 0, 0) to Γ. The least direct gap is 1.24 eV, at Γ. Here k is in the reciprocal axes of the conventional cell."]}, "run_times": {"this_calculation": ["VASP, rev-vdW-DF2 single point (28 atoms, 6 k-points, spin-polarised, light settings): 4.6 min on 32 vCPUs (Intel Xeon).", "The learned potential PET-OMat, finite-difference Hessian to precondition DFT's relaxation, 2 runs (28 atoms): 12 to 14 s each on 4 vCPUs (AMD EPYC).", "VASP, rev-vdW-DF2 relaxation, 2 runs (28 atoms): 15 min (6 k-points, 6 steps) and 21 min (36 k-points, 4 steps) on 32 vCPUs.", "VASP, rev-vdW-DF2 single point with band energies (28 atoms, 18 k-points, bands at 52 k-points): 12 min on 32 vCPUs (AMD EPYC).", "Together these used 28 vCPU-hours."]}}